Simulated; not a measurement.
{"formula": "MgZnO2", "space_group": "R-3m", "property": "point defect", "of": {"defect": "Zn on Mg's site"}, "method": {"name": "HSE06 supercell at one k-point, with the atoms held where r²SCAN left them after a search in PBEsol, and corrected for its size", "program": "VASP 6.6.1, with our DFT code for the band gap and the permittivities, and pydefect 0.10.1 for the correction", "known_error": "This sort of defect wasn't checked systematically, but donors' levels deeper than 0.1 eV were 0.3 eV from measured ones on average, and anion vacancies' 0.5 eV; it binds localised holes less deeply than our study in r²SCAN, by up to 2 eV in the widest gaps."}, "notes": ["Charges from +2 to −2 were calculated, in a supercell of 80 atoms whose images lie 9.9 Å apart. There, at one mean-value k-point, away from Γ, VASP relaxed 14 defect structures with PBEsol, and then, with r²SCAN, the best at each charge that the defect held. A relaxation stops, often at its first step in the second functional, once it is predicted to gain under 4 meV more in the first or 8 meV in the second, and that gain is counted. One that runs out of steps may have up to 50 meV left. The size correction (after Kumagai and Oba) uses a static permittivity of 14.0 to 16.5 by axis.", "An electron that might trap itself beside it wasn't sought.", "The remaining notes are on the crystal's structure and ground state.", "The gap in r²SCAN is typically 20 to 30% too narrow, by our tests."], "caution": "Some of these results are doubtful; see the notes after them.", "values": {"stable_charges": null, "transition_levels": null}, "structure": {"cell": {"a": 3.001, "c": 14.626}, "sites": [["Mg", "3a", 0, 0, 0], ["Zn", "3b", 0, 0, 0.5], ["O", "6c", 0, 0, 0.2523]], "relaxed_in": "r²SCAN", "starting_structure": "a calculated one from the Alexandria database"}, "ground_state": {"method": "r²SCAN", "program": "our DFT code", "energy_above_hull_meV_per_atom": 50, "magnetic_order": "none"}, "notes_on_the_results": {"notes": ["VASP then ran HSE06 on two of the defect's structures and on the perfect cell, with the atoms held. Those are the states that were stable in r²SCAN or might become so, and the hybrid hasn't tested any other charge. The valence-band top is the perfect cell's highest level, moved by r²SCAN's step from its k-point to the true top, and the gap of 4.5 eV is HSE06's by our DFT code.", "Its levels in HSE06 aren't settled, since the study in r²SCAN, with self-interaction taken out, traps a hole on it, and the hybrid binds it less than that study does, and by under 0.6 eV if at all, on a structure from that study.", "Counting from the valence-band top, the study from r²SCAN's energies, in the same gap, has (+1/0) at 0.59 eV. That study's energy at a charge of +1 isn't plain r²SCAN's, whose self-interaction tends to spread a carrier. The trapped hole's energy is taken from its orbital, as calculated in the same structure without that carrier.", "These further numbers aren't settled. By HSE06's own states, at +1 and 0, (+1/0) lies 0.01 eV above the valence-band top."]}, "run_times": {"this_property": ["Our DFT code, r²SCAN single point (4 atoms, 256 k-points): 5 s on 4 vCPUs (AMD EPYC).", "Our DFT code, HSE06 single point with band energies (4 atoms, 196 k-points, bands at 2 k-points): 9 s on 16 vCPUs (AMD EPYC).", "Our DFT code, r²SCAN single point with band energies (4 atoms, 500 k-points, bands at 4 k-points): 3 s on 4 vCPUs (AMD EPYC).", "Our DFT code, r²SCAN DFPT Γ-point phonons, permittivity and Born charges with their ground state (4 atoms, 256 k-points, further k-points of its own for the field's response): 10 s on 4 vCPUs (AMD EPYC).", "pydefect, finite-size charge corrections, 16 runs: 2 to 3 s each on 4 vCPUs (Intel Xeon), summing to 35 s.", "Its runs, timed or not, include those on the perfect crystal, and the semilocal search for the defect's structures."]}}